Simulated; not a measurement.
{"formula": "Sc2Mg2CuAgAu2", "space_group": "P-4m2", "property": "electric field gradients and quadrupole couplings", "method": {"name": "r²SCAN", "program": "dft", "known_error": "These runs use's own PAW data, which differ from the ground state's."}, "notes": ["The gradients are for atoms at rest. Vzz is the tensor's principal value of largest size. A coupling is the size of eQVzz/h, for the isotope's tabulated quadrupole moment Q (Stone, IAEA, INDC(NDS)-0833, 2021). A site's number counts its element's sites in the structure's order.", "Spin–orbit coupling is left out, which can move the gradients at and beside Au. In our tests it moved some heavy elements' by next to nothing, and Bi's in Bi₂Se₃ by over half."], "caution": "Some of these results are doubtful; see the notes after them.", "values": {"sites": {"Sc": {"Vzz_1e21_V_per_m2": -0.26, "asymmetry": 0.56, "isotope": "45Sc", "quadrupole_coupling_size_MHz": 1.37, "highest_NQR_line_MHz": 0.284}, "Mg": {"Vzz_1e21_V_per_m2": -0.05, "asymmetry": 0.22, "isotope": "25Mg", "quadrupole_coupling_size_MHz": 0.243, "highest_NQR_line_MHz": 0.072}, "Cu": {"Vzz_1e21_V_per_m2": null}, "Ag": {"Vzz_1e21_V_per_m2": null}, "Au1": {"Vzz_1e21_V_per_m2": 1.36, "asymmetry": 0.0, "Vzz_axis": "along c", "isotope": "197Au", "quadrupole_coupling_size_MHz": 18.0, "highest_NQR_line_MHz": 9.0}, "Au2": {"Vzz_1e21_V_per_m2": -1.77, "asymmetry": 0.0, "Vzz_axis": "along c", "isotope": "197Au", "quadrupole_coupling_size_MHz": 23.4, "highest_NQR_line_MHz": 11.7}}}, "structure": {"cell": {"a": 4.65, "c": 6.613}, "sites": [["Sc", "2g", 0, 0.5, 0.2407], ["Mg", "2g", 0, 0.5, 0.7545], ["Cu", "1a", 0, 0, 0], ["Ag", "1c", 0.5, 0.5, 0.5], ["Au", "1b", 0.5, 0.5, 0], ["Au", "1d", 0, 0, 0.5]], "relaxed_in": "r²SCAN", "starting_structure": "a calculated one from the Open Quantum Materials Database"}, "ground_state": {"method": "r²SCAN", "program": "dft", "energy_above_hull_meV_per_atom": 16, "magnetic_order": "none"}, "notes_on_the_results": {"notes": ["In 10²¹ V/m², Vzz comes out as −0.03 (asymmetry 0.00) at Cu and −0.04 (asymmetry 0.00) at Ag. That isn't given as a value, since it changes much with the k-points.", "At Au1, a coarser mesh of k-points changes the gradient by 7%.", "At Au2, a coarser mesh of k-points changes the gradient by 25%.", "By Löwdin's projections in the DFT code, Au1's d orbitals hold 9.66 electrons, and dxy + dx²−y² − (dxz + dyz)/2 − dz² is 0.00, with z along the axis of Vzz; Au2's d orbitals hold 9.69 electrons, and dxy + dx²−y² − (dxz + dyz)/2 − dz² is 0.00, with z along the axis of Vzz. These counts move charge from anions to cations, so they compare only between sites with like neighbours, and to about 0.03 electron. A positive imbalance makes Vzz more positive, but uneven p orbitals, which aren't counted, often outweigh it.", "The gradient at Au1 and Au2 is less sure than the known error says. Those of linear gold(I) were 11 to 38% too small, and those of square-planar gold(III) up to 1.9 mm/s off, most of all where the measured one is near zero.", "At Sc and Mg, a coarser mesh of k-points may change the gradient by up to a quarter, or by 0.04 × 10²¹ V/m² where it is small."]}, "run_times": {"this_property": ["r²SCAN single point with electric field gradients (8 atoms, 2,704 k-points): 67 s on 4 vCPUs (Intel Xeon).", "r²SCAN single point with electric field gradients on a coarser k-mesh as a check (8 atoms, 1,280 k-points): 56 s on 4 vCPUs (Intel Xeon).", "r²SCAN single point (8 atoms, 640 k-points): 39 s on 4 vCPUs (AMD EPYC).", "Together these used 11 vCPU-minutes."]}}